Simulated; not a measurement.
{"formula": "FeCo3Ga4", "space_group": "P4/mmm", "property": "magnetic ground state among collinear orders", "method": {"name": "r²SCAN", "program": "dft", "known_error": "On metals of V to Ni other than oxides and halides in our tests, it told rightly whether a magnet has a net moment or is an antiferromagnet in 82 of 96, made strong magnets' net moments 14% too large on average, and gave moments to 13 of 22 that have no magnetic order. Its competing phases and elements may have used one too. Put on one zero, their energies agreed within 0.13 meV per atom in nine of ten, but about one magnetic run in fifty ended in another state."}, "notes": ["The moments are spins alone, and a site's is that within a sphere whose radius is about 0.4 of its atom's shortest bond.", "A label such as Co1 counts that element's sites, in the structure's order.", "Moments that are too large can reverse the polarisation's sign, as they do in iron.", "r²SCAN puts the magnetic metals Cr, Fe and Co too low in energy beside many of their compounds, so one that has been made can seem unstable, most of all where that element is among its competing phases.", "In our tests r²SCAN made most magnetic metals' net moments too large, a few by over half. A weak moment can be several times too large, and even a large one may not be real."], "caution": "Some of these results are doubtful; see the notes after them.", "structure": {"cell": {"a": 2.806, "c": 12.143}, "sites": [["Fe", "1a", 0, 0, 0], ["Co", "1b", 0, 0, 0.5], ["Co", "2g", 0, 0, 0.2577], ["Ga", "2h", 0.5, 0.5, 0.1349], ["Ga", "2h", 0.5, 0.5, 0.3783]], "relaxed_in": "r²SCAN", "starting_structure": "a calculated one from the Alexandria database"}, "values": {"magnetic_order": "ferrimagnetic", "kind_of_order_is_decided_in_this_method": false, "net_moment_μB_per_formula_unit": 0.05, "magnetisation_T": 0.006, "site_moments_μB": {"Fe": [2.33, -2.4], "Co1": [0.61, -0.93], "Co2": [0.94, -0.67]}, "spin_polarisation_at_fermi_level_percent": -4, "list_of_orders": [{"order": "the ground state's order (spins opposed in all of the Fe–Fe pairs at 2.84 Å, none of the Co1–Co2 pairs at 2.86 Å and none of the Co2–Fe pairs at 3.10 Å)", "energy_meV_per_magnetic_atom": -15.1}, {"order": "parallel spins on Fe with Co2 opposed (0.6 μB on Co)", "energy_meV_per_magnetic_atom": -11.4}, {"order": "spins opposed in half of the Fe–Fe pairs at 2.84 Å, none of the Co1–Co2 pairs at 2.86 Å and none of the Co2–Fe pairs at 3.10 Å (0.6 μB on Co)", "energy_meV_per_magnetic_atom": -5.3}, {"order": "parallel spins on Fe with Co1 opposed (0.6 μB on Co)", "energy_meV_per_magnetic_atom": 0}]}, "ground_state": {"method": "r²SCAN", "program": "dft", "energy_above_hull_meV_per_atom": 81}, "notes_on_the_results": {"notes": ["Another order lies about as low in the rougher runs, and the net moment is small, so the kind of order isn't decided.", "By their coarse meshes of k-points, the list's energies can be several meV off.", "The polarisation is averaged over about 0.1 eV, and is negative since it favours the minority spin.", "Spins are opposed in all of the Co1–Co1 pairs at 2.81 Å and in all of the Co2–Co2 pairs at 2.81 Å.", "This is the lowest state found from 15 collinear starts. The list's distances and energies, per Fe or Co atom, are from rougher runs with fewer k-points, on the structure relaxed from parallel spins. With the two compared states relaxed and with the full k-points, this state lies 14.4 meV per Fe or Co atom below the state whose large Fe spins are parallel. The list leaves out further states, from −1.8 up."]}}